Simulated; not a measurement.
{"formula": "C10H14N2O4", "space_group": "P-1", "property": "Bader charges", "method": {"name": "r²SCAN+rVV10, with Bader's analysis of the density", "program": "our DFT code", "known_error": "In our tests on over 100 crystals, our DFT code's and VASP's mean charges of an element differed by 0.01 e in the median, and by about 0.3 e at most, in perchlorates, where our DFT code's match a calculation with all the electrons."}, "notes": ["Sites are numbered by element in the order of the structure's list, and are given only where an element's atoms differ by 0.05 e or more.", "A Bader charge is not an oxidation state: in a salt it's usually smaller, and in an alloy it also counts how the atoms share the space.", "Our own script averages the atoms' charges, and gives any maximum of the density on a bond between two like atoms of a non-metal or metalloid to those atoms."], "caution": "The crystal's structure or ground state is in some doubt; see the notes after the results.", "structure": {"cell": {"a": 5.109, "b": 9.676, "c": 10.401, "alpha": 74.38, "beta": 75.9, "gamma": 83.26}, "sites": [["C", "2i", 0.0274, 0.2776, 0.4164], ["C", "2i", 0.0835, 0.8121, 0.2874], ["C", "2i", 0.0919, 0.2965, 0.6412], ["C", "2i", 0.1489, 0.8318, 0.5153], ["C", "2i", 0.1541, 0.3441, 0.4866], ["C", "2i", 0.1828, 0.3451, 0.8457], ["C", "2i", 0.205, 0.8767, 0.3606], ["C", "2i", 0.3013, 0.4631, 0.8807], ["C", "2i", 0.4066, 0.816, 0.8715], ["C", "2i", 0.4548, 0.0448, 0.1591], ["H", "2i", 0.0328, 0.6572, 0.1074], ["H", "2i", 0.0681, 0.3116, 0.3057], ["H", "2i", 0.1248, 0.8453, 0.1769], ["H", "2i", 0.1645, 0.86, 0.7465], ["H", "2i", 0.2092, 0.5681, 0.8364], ["H", "2i", 0.249, 0.4467, 0.9918], ["H", "2i", 0.2799, 0.2411, 0.8874], ["H", "2i", 0.2729, 0.0662, 0.1175], ["H", "2i", 0.3444, 0.4416, 0.6319], ["H", "2i", 0.3643, 0.5029, 0.2605], ["H", "2i", 0.3893, 0.7626, 0.9799], ["H", "2i", 0.4528, 0.0148, 0.3722], ["H", "2i", 0.4069, 0.0306, 0.8904], ["H", "2i", 0.4676, 0.2564, 0.1866], ["O", "2i", 0.1426, 0.8374, 0.8467], ["O", "2i", 0.2639, 0.8981, 0.5727], ["O", "2i", 0.3154, 0.4427, 0.4314], ["O", "2i", 0.4133, 0.5382, 0.16], ["N", "2i", 0.2165, 0.3673, 0.6987], ["N", "2i", 0.3754, 0.9802, 0.3052]], "relaxed_in": "r²SCAN+rVV10", "starting_structure": "a measured one from the Crystallography Open Database"}, "values": {"mean_charges_e": {"C": 0.47, "H": 0.2, "O": -1.21, "N": -1.29}, "charges_of_unlike_sites_e": {"C1": -0.03, "C2": 0.04, "C3": 0.57, "C4": 0.88, "C5": 0.89, "C6": 0.34, "C7": 0.56, "C8": 0.54, "C9": 0.54, "C10": 0.34, "H1": 0.1, "H2": 0.06, "H3": 0.06, "H4": 0.62, "H5": 0.03, "H6": 0.06, "H7": 0.02, "H8": 0.09, "H9": 0.5, "H10": 0.62, "H11": 0.04, "H12": 0.51, "H13": 0.02, "H14": 0.04}, "mean_basin_volumes_Å3": {"C": 8.2, "H": 4.8, "O": 15.9, "N": 12.8}}, "ground_state": {"method": "r²SCAN+rVV10", "program": "our DFT code", "energy_above_hull_meV_per_atom": 196, "magnetic_order": "none"}, "notes_on_the_results": {"notes": ["The remaining notes are on the crystal's structure and ground state.", "Its volume ends 6% smaller than in the measured structure from which it began. The calculation leaves out thermal and zero-point expansion.", "Another structure of this formula, in space group P2_1/c, made of separate C₅H₇O₂N molecules, lies 63 meV per atom below the crystal.", "In our tests on crystals of molecules, so narrow a gap in r²SCAN+rVV10 was typically 25 to 40% narrower than HSE06's, which may itself be too narrow."]}, "run_times": {"this_property": ["Our DFT code, r²SCAN+rVV10 single point with Bader charges (60 atoms, 96 k-points): 71 s on 16 vCPUs (Intel Xeon)."]}}